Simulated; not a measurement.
{"formula": "Ta2O5", "space_group": "C2/c", "property": "a dopant's or impurity's charge states, levels and formation energy", "of": {"defect": "S on O's site", "site": ["O", "4e", 0, 0.1033, 0.25]}, "series": ["Guests on O's site in Ta2O5 (C2/c)", "S on O's site in different crystals"], "results": {"r²SCAN": {"method": {"name": "r²SCAN supercell at one k-point, searched from several starting structures in PBEsol, corrected for its size, and set against HSE06's band edges, with the energies of the states that are stable or nearly so from a larger supercell of 168 atoms", "program": "VASP 6.6.1 for the supercells and the alignment of the band edges, and our DFT code for the host's permittivities, gap in HSE06 and competing phases, with our own scripts for the search, the relaxations and the size correction", "known_error": "As it's run here, against 16 measured levels of s and p elements on a site (12 in Si or Ge), this method was 0.09 eV off on average, or 7% of the gap (34% at worst), where guessing mid-gap is 31% off. That passed our mark. It gave no value for 2 more. The tests of the method as it's run here weren't blind: the calculation, and our rules for which values count, were refined after results on those cases had been seen, though nothing was fitted to them. Formation energies were checked only for 8 interstitial 3d metals in Si, and were 0.43 eV (16%) from measured ones on average, and mostly too low.", "formation_energies": "They are VASP's, all lowered by 0.11 eV, which is our DFT code's difference from it on single points at a charge of 0, each with its own elements. That is because VASP's PAW files here are lighter. At a charge of +6 the shifted energy still lies about 0.16 eV above our DFT code's."}, "values": {"host_band_gap_in_HSE06_eV": 4.74, "stable_charges": [6, 0], "further_charges_may_be_stable": true, "transition_levels": [{"charges": "+6/0", "above_valence_band_eV": 2.08, "below_conduction_band_eV": 2.66}], "formation_energy_with_fermi_level_at_valence_band_top_eV": {"+6": -11.23, "+4": -6.47, "+3": -4.19, "+2": -2.76, "+1": -0.65, "0": 1.27, "-1": 6.05, "-2": 10.94}, "formation_energy_with_fermi_level_in_mid_gap_eV": 1.27, "growth_for_these_energies": {"favours_the_defect": "most", "chemical_potentials_from_elements_at_0_K_eV": {"S": -0.18, "O": -3.04}, "in_equilibrium_with": ["solid TaS₃", "solid TaS₂ from the Materials Project"]}, "capture_of_a_carrier": {"charge_before": 1, "captures": "electron", "zero_phonon_line_eV": 2.81, "relaxation_energy_eV": 0.99, "mean_phonon_energy_meV": 56, "huang_rhys_factor": 17.7, "classical_barrier_to_nonradiative_capture_eV": 0.85, "emission_peak_if_radiative_eV": 1.83, "emission_width_at_300_K_eV": 0.62}}, "bader_charges": {"method": "Bader's partition of r²SCAN's density in our DFT code, on VASP's structures and spins, in units of e. They are usually much smaller than formal charges.", "by_the_cell's_charge": {"+6": {"guest": 2.54, "atom_that_it_replaces": -1.18, "nearest_neighbours": [{"element": "O", "count": 3, "mean_charge": -1.32, "in_the_perfect_crystal": -1.16}]}, "0": {"guest": -0.94, "atom_that_it_replaces": -1.18, "nearest_neighbours": [{"element": "Ta", "count": 2, "mean_charge": 2.9, "in_the_perfect_crystal": 3.05}, {"element": "O", "count": 2, "mean_charge": -1.15, "in_the_perfect_crystal": -1.16}]}}}, "second_code": {"method": "Our DFT code repeated the stable states in r²SCAN as single points on VASP's structures and spins, with its own PAW files and its own energies of the elements. It then searched each for a lower electronic state, with the spin free and the atoms held. The structures, the band edges, any change in a larger supercell and any hydrogen-like estimate are taken from the first calculation, so those aren't checked.", "levels_above_valence_band": {"(+6/0)": {"VASP_eV": 2.08, "dft_eV": 2.11, "difference_as_percent_of_the_gap": 0.6}}, "formation_energy_from_the_elements_in_mid_gap": {"VASP_eV": 4.24, "dft_eV": 4.13, "difference_as_percent": -2.6}, "search_by_charge": {"+6": "It found no state more than 0.05 eV lower.", "0": "It found no state more than 0.05 eV lower."}}}, "HSE06": {"method": {"name": "HSE06 supercell at one k-point, with the atoms relaxed from where r²SCAN left them after a search in PBEsol, and corrected for its size, with r²SCAN's changes of energy in a larger supercell of 168 atoms", "program": "Our DFT code, after the semilocal runs in VASP 6.6.1, with our own scripts for the search, the relaxations and the size correction", "known_error": "As it's run here, against 18 measured levels of s and p elements on a site (13 in Si or Ge), this method was 0.08 eV off on average, or 9% of the gap (36% at worst), and mostly too high, where guessing mid-gap is 32% off. That passed our mark. The tests of the method as it's run here weren't blind: the calculation, and our rules for which values count, were refined after results on those cases had been seen, though nothing was fitted to them."}, "values": {"host_band_gap_eV": 4.75, "stable_charges": [6, 0, -1], "further_charges_may_be_stable": true, "transition_levels": [{"charges": "+6/0", "above_valence_band_eV": 2.2, "below_conduction_band_eV": 2.55}, {"charges": "0/-1", "above_valence_band_eV": 4.59, "below_conduction_band_eV": 0.16}]}}, "DD-RSH-CAM": {"method": {"name": "DD-RSH-CAM supercell at one k-point, with the atoms relaxed from where r²SCAN left them after a search in PBEsol, and corrected for its size, with r²SCAN's changes of energy in a larger supercell of 168 atoms", "program": "Our DFT code, after the semilocal runs in VASP 6.6.1, with our own scripts for the search, the relaxations and the size correction", "known_error": "As it's run here, against 16 measured levels of s and p elements on a site (13 in Si or Ge), this method was 0.10 eV off on average, or 10% of the gap (42% at worst), and mostly too high, where guessing mid-gap is 31% off. That passed our mark. It gave no value for 2 more. The tests of the method as it's run here weren't blind: the calculation, and our rules for which values count, were refined after results on those cases had been seen, though nothing was fitted to them."}, "values": {"stable_charges": null, "transition_levels": null}}}, "formation_energy_from_the_elements_in_mid_gap": {"about": "The guest comes from its element at 0 K, and any atom that it replaces returns to its own, so no compound limits their chemical potentials. The Fermi level is in the middle of HSE06's gap, and each method has its own lowest charge there. The elements have r²SCAN's structures and magnetic orders in each method, but for weak moments and moves worth under 0.05 eV, and any change that r²SCAN found in a larger supercell is added in each. Unless it's noted otherwise, the r²SCAN and rev-vdW-DF2 values are VASP's, shifted by our DFT code's difference from it on single points in r²SCAN. The HSE06 value comes from the same code and supercells as its levels, with no dispersion forces. The rev-vdW-DF2 value comes from single points in VASP on r²SCAN's structures and spins, at each charge within 0.5 eV of the lowest in r²SCAN. HSE06's and rev-vdW-DF2's formation energies haven't been checked against measurements.", "r²SCAN": {"program": "VASP, shifted towards our DFT code", "charge": 0, "energy_eV": 4.13}, "HSE06": {"program": "our DFT code", "charge": 0, "energy_eV": 4.05, "by_charge_with_fermi_level_at_valence_band_top_eV": {"+6": -9.14, "0": 4.05, "−1": 8.63}}, "rev-vdW-DF2": {"program": "VASP, shifted towards our DFT code", "charge": 0, "energy_eV": 4.05}, "agreement": {"on_the_sign": "they agree", "spread_eV": 0.08, "spread_as_percent_of_the_mean_size": 2}}, "explaining_quantities": {"about": "These are for the first supercell, and the charges that came out stable, except those whose energy is only an estimate. Each functional relaxes from the last one's structure, and stops once it's predicted to gain under 8 meV more (16 in r²SCAN, after its first step), so distances may be a few hundredths of an Å off its own minimum, or still the last one's. One k-point can split bonds that should be equal, by as much as 6% for a soft centre in a narrow gap, and so a splitting of that size doesn't show a real distortion. A guest's move off its site may be false too. Orbitals are Kohn–Sham ones at the supercell's one k-point, which misses the band edges, and count from that functional's own valence-band top with no correction for the cell's charge, so they aren't transition levels. The nearest atoms needn't all be bonded.", "host_band_edges_on_r²SCAN's_structure_with_the_mean_potentials_aligned": {"r²SCAN": {"valence_band_top_eV": 0.0, "conduction_band_bottom_eV": 3.63}, "HSE06": {"valence_band_top_eV": -0.72, "conduction_band_bottom_eV": 4.02}}, "host_static_permittivity_in_r²SCAN_principal_values": [20.1, 29.1, 47.3], "r²SCAN": {"moments_and_shares": "within VASP's atomic spheres", "nearest_atoms_of_the_replaced_atom_Å": {"Ta": [1.91, 1.91]}, "by_charge": {"+6": {"nearest_atoms_Å": {"O": [1.57, 1.6]}, "guest_off_its_site_Å": 2.02, "largest_move_of_a_host_atom_Å": 0.5, "the_cell's_moment_μB": 0, "highest_filled_orbital": {"eV": -0.08, "percent_on_the_guest": 0}, "lowest_empty_orbital": {"eV": 3.64, "percent_on_the_guest": 2}}, "0": {"nearest_atoms_Å": {"Ta": [2.32, 2.32], "O": [2.8, 2.8]}, "guest_off_its_site_Å": 0.54, "largest_move_of_a_host_atom_Å": 0.15, "the_cell's_moment_μB": 0, "highest_filled_orbital": {"eV": 0.89, "percent_on_the_guest": 49}, "lowest_empty_orbital": {"eV": 3.65, "percent_on_the_guest": 1}}}}, "HSE06": {"moments_and_shares": "Hirshfeld's and Voronoi's, in our DFT code", "nearest_atoms_of_the_replaced_atom_Å": {"Ta": [1.91, 1.91]}, "by_charge": {"+6": {"nearest_atoms_Å": {"O": [1.55, 1.56]}, "guest_off_its_site_Å": 2.07, "largest_move_of_a_host_atom_Å": 0.53, "the_cell's_moment_μB": 0, "highest_filled_orbital": {"eV": -0.09, "percent_on_the_guest": 1}, "lowest_empty_orbital": {"eV": 4.79, "percent_on_the_guest": 2}}, "0": {"nearest_atoms_Å": {"Ta": [2.33, 2.33], "O": [2.81, 2.82]}, "guest_off_its_site_Å": 0.58, "largest_move_of_a_host_atom_Å": 0.15, "the_cell's_moment_μB": 0, "highest_filled_orbital": {"eV": 1.19, "percent_on_the_guest": 57}, "lowest_empty_orbital": {"eV": 4.76, "percent_on_the_guest": 3}}, "-1": {"nearest_atoms_Å": {"Ta": [2.31, 2.33], "O": [2.77, 2.78]}, "guest_off_its_site_Å": 0.67, "largest_move_of_a_host_atom_Å": 0.16, "the_cell's_moment_μB": 1, "moment_on_the_guest_μB": 0.04, "highest_filled_orbital": {"eV": 4.13, "percent_on_the_guest": 7}, "lowest_empty_orbital": {"eV": 4.83, "percent_on_the_guest": 2}}}}, "DD-RSH-CAM": {"moments_and_shares": "Hirshfeld's and Voronoi's, in our DFT code", "nearest_atoms_of_the_replaced_atom_Å": {"Ta": [1.9, 1.9]}, "by_charge": {"+6": {"is_settled": false, "guest_off_its_site_Å": 2.11, "largest_move_of_a_host_atom_Å": 0.56, "the_cell's_moment_μB": 0, "highest_filled_orbital": {"eV": -0.09, "percent_on_the_guest": 4}, "lowest_empty_orbital": {"eV": 5.7, "percent_on_the_guest": 2}}, "0": {"is_settled": false, "nearest_atoms_Å": {"Ta": [2.33, 2.34], "O": [2.84, 2.85]}, "guest_off_its_site_Å": 0.59, "largest_move_of_a_host_atom_Å": 0.16, "the_cell's_moment_μB": 0, "highest_filled_orbital": {"eV": 1.44, "percent_on_the_guest": 59}, "lowest_empty_orbital": {"eV": 5.65, "percent_on_the_guest": 3}}, "-1": {"is_settled": false, "nearest_atoms_Å": {"Ta": [2.31, 2.33], "O": [2.8, 2.81]}, "guest_off_its_site_Å": 0.68, "largest_move_of_a_host_atom_Å": 0.15, "the_cell's_moment_μB": 1, "moment_on_the_guest_μB": 0.05, "highest_filled_orbital": {"eV": 4.44, "percent_on_the_guest": 8}, "lowest_empty_orbital": {"eV": 5.74, "percent_on_the_guest": 1}}, "-2": {"is_settled": false, "nearest_atoms_Å": {"Ta": [2.32, 2.32], "O": [2.76, 2.8, 2.88]}, "guest_off_its_site_Å": 0.73, "largest_move_of_a_host_atom_Å": 0.18, "the_cell's_moment_μB": 0, "highest_filled_orbital": {"eV": 4.74, "percent_on_the_guest": 6}, "lowest_empty_orbital": {"eV": 5.75, "percent_on_the_guest": 0}}}}}, "structure": {"host": {"relaxed_in": "r²SCAN", "relaxed_by": "our DFT code", "cell": {"a": 12.823, "b": 4.867, "c": 5.535, "beta": 103.8}, "sites": [["Ta", "8f", 0.1403, 0.2463, 0.2657], ["O", "4e", 0, 0.1033, 0.25], ["O", "8f", 0.1103, 0.4453, 0.9752], ["O", "8f", 0.2049, 0.0705, 0.6276]], "starting_structure": "a calculated one from the Open Quantum Materials Database"}, "defect_in_r²SCAN": {"supercell_vectors_Å": [[6.411, -7.301, 0.028], [-7.755, -2.434, 5.341], [-5.068, -7.301, -5.397]], "the_16_nearest_atoms_from_the_guest_by_charge_Å": {"+6": [["O", -0.28, -0.65, -1.37], ["O", 1.39, -0.49, 0.54], ["O", -0.95, -0.98, 0.82], ["O", -0.1, 0.92, 2.28], ["O", -2.26, 1.1, 0.32], ["Ta", -1.35, -2.54, -0.62], ["O", 0.5, -2.93, -0.33], ["Ta", -1.99, 0.31, 2.35], ["Ta", -1.5, 2.74, -0.44], ["Ta", 1.69, 0.38, 2.68], ["Ta", 2.29, -2.26, -0.29], ["O", 2.34, -1.31, -1.86], ["O", -1.56, 1.71, -2.35], ["O", 1.19, 0.94, -2.97], ["O", -2.93, -1.35, -1.07], ["Ta", -0.57, 0.31, -3.34]], "0": [["Ta", -1.9, 1.33, -0.09], ["Ta", 1.91, 1.33, 0.1], ["O", 1.13, -2.2, 1.31], ["O", -1.14, -2.21, -1.3], ["O", 0.69, -0.46, -2.8], ["O", -0.69, -0.44, 2.8], ["O", 2.87, -0.27, -0.67], ["O", -2.88, -0.26, 0.67], ["O", -2.18, 0.4, -2.08], ["O", 2.18, 0.39, 2.08], ["O", 1.1, 2.74, 1.2], ["O", -1.1, 2.74, -1.19], ["Ta", -1.11, -1.12, -2.78], ["O", 1.77, 2.22, -1.49], ["Ta", 1.1, -1.1, 2.8], ["O", -1.76, 2.23, 1.49]]}}}, "notes": {"on all the methods": ["Charges from +6 to −2 were calculated, in a supercell of 70 atoms whose images lie 9.7 Å apart. There, at one mean-value k-point, away from Γ, VASP relaxed 239 defect structures with PBEsol, and then, with r²SCAN, the best at each charge that the defect held. A relaxation stops, often at its first step in the second functional, once it is predicted to gain under 4 meV more in the first or 8 meV in the second (16 after its first step), and that gain is counted. One that runs out of steps may have up to 50 meV left. The size correction (after Kumagai and Oba) uses a static permittivity of 20 to 47 by axis. Of the structures in PBEsol, 48 began from random distortions on the reported site, at charges of +6, +2, +1, 0, −1 and −2, and five of these came to no usable end. Where PBEsol left other forms near the best there, the lowest few were relaxed in r²SCAN too. Last, 14 in PBEsol began from the best structure of a nearby charge. That stage found no clearly lower state that is counted. Each of three sites of O had its own search through the charges. The numbers here are for the site O1, on which the defect costs least in r²SCAN, to within 0.1 eV, in mid-gap.", "An electron that might trap itself beside it wasn't sought.", "An element's sites are numbered in the order in which the structure lists them.", "Every value leaves out spin–orbit coupling, which in r²SCAN narrows the host's gap by 0.03 eV (1%).", "The host was relaxed with its symmetry kept. On a coarser k-mesh that both codes took, VASP's gap with the supercell's PAW files differs from our DFT code's in HSE06 by −0.093 eV (−2.0%), and in DD-RSH-CAM by −0.162 eV (−2.9%). The conduction-band bottom is set by our DFT code's gap, so depths below it from VASP's cells would change by as much against VASP's own.", "DD-RSH-CAM's share of exact exchange comes from the electronic permittivity in r²SCAN, and wasn't made self-consistent. Fitted to the screening in the random-phase approximation on r²SCAN's bands, its inverse range is 1.43 Å⁻¹.", "The search can still miss a lower structure. In 91 settled defects of a random sample, twelve further random starting structures at each charge that they held lowered the least energy at some Fermi level by over 0.1 eV in 11, in r²SCAN's first supercell. The median of those falls was 0.4 eV (17% of the gap), and the largest 1.9 eV. Counting unstable charges too, 27 of 424 states fell by over 0.1 eV. This record's values include no such further random structures.", "To scale any error here, 0.1 eV is 2.1% of this crystal's gap in HSE06. The tests and other runs of ours that the methods' notes cite mostly used earlier builds of the programs."], "on r²SCAN": ["Aligned by the mean electrostatic potential, HSE06's valence-band top lies 0.72 eV below r²SCAN's, and its conduction-band bottom 0.39 eV above r²SCAN's, whose gap is 3.63 eV with the supercell's settings. Unless it is said below, a deep level stays put while those edges move, so its depth changes by that edge's shift.", "With r²SCAN, VASP also relaxed the states that are stable or nearly so in a larger supercell, of 168 atoms whose images lie 12.8 Å apart, and corrected them likewise. That changed their energies by +0.38 eV at +6, +0.66 eV at +5, +0.22 eV at +4, +0.28 eV at +3, +0.10 eV at +2, −0.02 eV at +1, −0.02 eV at 0, +0.04 eV at −1 and +0.08 eV at −2. The results include those changes, while the structures and the relaxation that follows a capture are the first cell's. Any other charge takes the change of the nearest one that was repeated. Counting from the valence-band top, the first cell alone gave (+6/0) at 2.15 eV.", "The level (+6/0) takes more than one electron at once (negative U), and there the charge +5 lies 1.29 eV higher, +4 lies 0.59 eV higher, +3 lies 0.78 eV higher, +2 lies 0.13 eV higher and +1 lies 0.16 eV higher. No negative state was found to be stable in the gap (though the crossing (0/−1) lies only 0.03 eV inside the conduction band).", "At a charge of 0, it has 2 Ta at 2.32 Å and 2 O at 2.80 Å, where O had 2 Ta at 1.91 Å, and lies 0.5 Å off the site.", "At a charge of +2 it or the atoms near it can rearrange, but the best such structure that was found misses being stable by 0.13 eV where it comes nearest: it has 1 O at 1.72 Å, where O had 2 Ta at 1.91 Å (of which 2 Ta are now 2.49 to 2.57 Å away), and lies 0.8 Å off the site.", "At a charge of +1 the defect can capture an electron from the conduction-band bottom, which frees 2.81 eV. The atoms then move, by 2.6 amu^½ Å in mass-weighted distance, and give 0.99 eV to phonons, so the emission peaks at 1.83 eV. Of that relaxation, 0.33 eV is the correction for the cell's size, mostly for the ions' polarisation beyond it. The motion and its forces are only those within the cell. By the forces that set off that motion, the phonons' mean energy is 56 meV, and so the Huang–Rhys factor is 18. That makes the band 0.55 eV wide at half its height in the cold, and 0.62 eV at 300 K. The two states' parabolas cross 0.85 eV up, which is the classical barrier to capture without light. Any error in HSE06's gap passes into these energies. This capture is at the level (+1/0), 1.93 eV above the valence-band top and 2.81 eV below the conduction-band bottom. That isn't among the levels above, since the state at a charge of +1 misses being stable by 0.16 eV where it comes nearest. In that state, with one unpaired electron and 63% of the atoms' spin on one S, it has 2 Ta at 2.45 Å and 6 O at 2.73 to 2.97 Å, where O had 2 Ta at 1.91 Å and 3 O at 2.94 to 2.99 Å, and lies 0.6 Å off the site. Stiff modes rule the phonons' mean energy, so the Huang–Rhys factor is a lower bound. In our tests of an earlier version of this method in GaN, emission peaks were 0.15 to 0.9 eV too low, or 4 to 26% of its gap.", "At a charge of +6 the correction for the cell's size is 2.4 eV. It takes the charge as a point, and hasn't been tested here at so high a charge, so what rests on that state is less sure than usual.", "The levels on the other sites are only for information, and are from r²SCAN's energies in the first supercell, counted from HSE06's valence-band top. On O2 it costs 0.04 eV less in mid-gap, and has (+6/+4) at 2.28 eV; (+4/0) at 2.52 eV. On O3 it costs 0.87 eV more in mid-gap, and has (+6/+4) at 2.29 eV; (+4/0) at 2.32 eV.", "With the Fermi level at the valence-band top, the formation energy is −7.86 eV at a charge of +5. By these runs that charge is never stable.", "O₂ is taken as no richer than at 1000 K and 1 bar, and all else is at 0 K. With the Fermi level less than 1.87 eV above the valence-band top its energy is below zero, so it would form until it had pushed the Fermi level back.", "At a charge of −1 and −2, where it isn't stable, the last carriers may be the band's own, which only so small a cell holds near the defect. The size correction reaches 2.4 eV in the first supercell, so the energy at a charge of +6 is less sure. In such a compound of Ta, HSE06's gap may be too wide as well as too narrow, and the levels' depths err with it. The edges' error also passes into the formation energies of charged states, and of those with a shallow or localised carrier.", "The chemical potentials rest on energies at 0 K in r²SCAN, by our DFT code, of the elements, the host and any competing phases, each relaxed within its symmetry and searched for lower magnetic states in small cells. Those phases were picked from lists of known and predicted crystals by earlier calculations and learned potentials' estimates, so one may have been missed. Unmeasured cells that seem to be only the host with a little of the guest weren't counted.", "No charge more positive than +6 was calculated, though it may reach one, so a level may be missing, and the formation energy too high.", "At a charge of +6 it has moved so far that it is really an interstitial beside a vacancy.", "Only the nearest neighbours are listed, so longer bonds may be left out."], "on HSE06": ["Our DFT code then relaxed the perfect cell and nine of the defect's structures in HSE06, on the same lattice. The perfect cell's atoms moved by up to 0.04 Å, which gained 0.10 eV, and the defect's structures were given the same moves beforehand. The valence-band top and the gap of 4.75 eV are HSE06's by our DFT code for the crystal's own cell, whose atoms were relaxed likewise, but on a k-mesh and with its symmetry kept. That widened the gap by 0.01 eV.", "At each structure's end our DFT code searched for a lower electronic state, with the net spin free. The atoms were held in that search, so it can miss a state that is lower only once they have moved. For the states that count it found none more than 0.03 eV lower.", "With r²SCAN, VASP also relaxed the states that are stable or nearly so in a larger supercell, of 168 atoms whose images lie 12.8 Å apart, and corrected them likewise. That changed their energies by +0.38 eV at +6, +0.66 eV at +5, +0.22 eV at +4, +0.28 eV at +3, +0.10 eV at +2, −0.02 eV at +1, −0.02 eV at 0, +0.04 eV at −1 and +0.08 eV at −2. HSE06 wasn't run in that cell, and its energies at those charges are given the same changes. Any other charge takes the change of the nearest one that was repeated.", "As the Fermi level rises through the gap, the defect's charge goes from +6 to 0, then −1. (+6/0) lies 2.20 eV above the valence-band top and 2.55 eV below the conduction-band bottom. It takes more than one electron at once (negative U), and there the charge +5 lies 1.32 eV higher, +4 lies 0.59 eV higher, +3 lies 0.85 eV higher, +2 lies 0.11 eV higher and +1 lies 0.27 eV higher. (0/−1) lies 4.59 eV above the valence-band top and 0.16 eV below the conduction-band bottom.", "Counting from the valence-band top, the study from r²SCAN's energies, in HSE06's gap of 4.74 eV on r²SCAN's structure, has (+6/0) at 2.08 eV.", "At a charge of 0, it has 2 Ta at 2.33 Å and 2 O at 2.81 Å, where O had 2 Ta at 1.90 Å, and lies 0.6 Å off the site. At a charge of −1, with one unpaired electron and 50% of the atoms' spin on two Ta, it has 2 Ta at 2.32 Å and 2 O at 2.77 Å, where O had 2 Ta at 1.90 Å, and lies 0.7 Å off the site.", "At a charge of +2 it can rearrange, but the best such structure that was found misses being stable by 0.11 eV where it comes nearest: it has 1 O at 1.70 Å, where O had 2 Ta at 1.90 Å (of which 2 Ta are now 2.50 to 2.58 Å away), and lies 0.8 Å off the site.", "The defect's own relaxation in HSE06 gained 0.16 eV at +6, 0.11 eV at +5, 0.07 eV at +4, 0.07 eV at +3, 0.04 eV at +2, 0.02 eV at +1, 0.02 eV at 0, 0.04 eV at −1 and 0.05 eV at −2.", "The following capture's numbers are only for information, and aren't settled, since one of its two states isn't counted as stable. At a charge of +1 the defect can capture an electron from the conduction-band bottom, which frees 2.83 eV. The atoms then move, by 2.8 amu^½ Å in mass-weighted distance, and give 1.02 eV to phonons, so the emission peaks at 1.81 eV. Of that relaxation, 0.34 eV is the correction for the cell's size, mostly for the ions' polarisation beyond it. The motion and its forces are only those within the cell. By the forces that set off that motion, the phonons' mean energy is 57 meV, and so the Huang–Rhys factor is 18. That makes the band 0.57 eV wide at half its height in the cold, and 0.63 eV at 300 K. The two states' parabolas cross 0.80 eV up, which is the classical barrier to capture without light. Any error in HSE06's gap passes into these energies. This capture is at the level (+1/0), 1.92 eV above the valence-band top and 2.83 eV below the conduction-band bottom. That isn't among the levels above, since the state at a charge of +1 misses being stable by 0.27 eV where it comes nearest. In that state, with one unpaired electron and 68% of the atoms' spin on one S, it has 2 Ta at 2.46 Å and 6 O at 2.74 to 2.96 Å, where O had 2 Ta at 1.90 Å and 3 O at 2.97 to 3.00 Å, and lies 0.6 Å off the site.", "At a charge of +6 the correction for the cell's size is 1.2 eV. It takes the charge as a point, and hasn't been tested here at so high a charge, so what rests on that state is less sure than usual.", "The levels on the other sites are only for information, and are from r²SCAN's energies in the first supercell, counted from HSE06's valence-band top. On O2 it costs 0.04 eV less in mid-gap, and has (+6/+4) at 2.28 eV; (+4/0) at 2.52 eV. On O3 it costs 0.87 eV more in mid-gap, and has (+6/+4) at 2.29 eV; (+4/0) at 2.32 eV.", "In such a compound of Ta, HSE06's gap may be too wide as well as too narrow, and the levels' depths err with it.", "No charge more positive than +6 was calculated, though it may reach one, so a level may be missing, and the formation energy too high.", "At a charge of +6 it has moved so far that it is really an interstitial beside a vacancy.", "Only the nearest neighbours are listed, so longer bonds may be left out."], "on DD-RSH-CAM": ["Our DFT code then relaxed the perfect cell and nine of the defect's structures in DD-RSH-CAM, on the same lattice. The perfect cell's atoms moved by up to 0.07 Å, which gained 0.39 eV, and the defect's structures were given the same moves beforehand. The valence-band top and the gap of 5.64 eV are DD-RSH-CAM's by our DFT code for the crystal's own cell, whose atoms were relaxed likewise, but on a k-mesh and with its symmetry kept. That widened the gap by 0.02 eV. DD-RSH-CAM's share of exact exchange falls from 100% at short range to 19% at long range, which is the inverse of the crystal's electronic permittivity, and is half way between at 0.3 Å. Where a band edge is made of d levels whose shell isn't full, DD-RSH-CAM's gap can be far too wide: by 1 to 3 eV in the monoxides from MnO to NiO (Liu et al., 2020, J. Phys.: Condens. Matter 32, 015502). In our tests it is 0.7 eV too wide in TiO₂, whose shell is empty, and in LiCoO₂, whose cobalt has no moment, it is 6.5 eV where HSE06 gives 4.2.", "At each structure's end our DFT code searched for a lower electronic state, with the net spin free. The atoms were held in that search, so it can miss a state that is lower only once they have moved. For the states that count it found none more than 0.03 eV lower.", "With r²SCAN, VASP also relaxed the states that are stable or nearly so in a larger supercell, of 168 atoms whose images lie 12.8 Å apart, and corrected them likewise. That changed their energies by +0.38 eV at +6, +0.66 eV at +5, +0.22 eV at +4, +0.28 eV at +3, +0.10 eV at +2, −0.02 eV at +1, −0.02 eV at 0, +0.04 eV at −1 and +0.08 eV at −2. DD-RSH-CAM wasn't run in that cell, and its energies at those charges are given the same changes. Any other charge takes the change of the nearest one that was repeated.", "Its levels in DD-RSH-CAM aren't settled, since at a charge of −2 a carrier has a wide orbital, which in so small a cell gains up to 0.4 eV too much by exchange with itself.", "Counting from the valence-band top, the study from r²SCAN's energies, in HSE06's gap of 4.7 eV, has (+6/0) at 2.08 eV. That puts (+6/0) 2.66 eV below HSE06's conduction-band bottom.", "These further numbers aren't settled. By DD-RSH-CAM's own states, at +6, +5, +4, +3, +2, +1, 0, −1 and −2, (+6/0) lies 2.78 eV below the conduction-band bottom, (0/−1) lies 0.42 eV below the conduction-band bottom and (−1/−2) lies 0.20 eV below the conduction-band bottom. The energy of so spread an electron depends on the cell. At its one k-point, the perfect crystal's lowest empty level lies 0.14 eV above the conduction-band bottom, and the electron gains up to 0.37 eV by exchange with itself."]}, "run_times": ["HSE06 single point, with a search for lower states, in our DFT code, 2 runs (70 atoms): 267 to 444 s each on 8 vCPUs (AMD EPYC).", "HSE06 relaxation, with a search for lower states, in our DFT code (70 atoms): 16 s on one H200.", "HSE06 band edges of the host in our DFT code (14 atoms): 24 s on 16 vCPUs (AMD EPYC).", "HSE06 relaxation of the host's own cell in our DFT code (14 atoms): 191 s on 8 vCPUs (Intel Xeon).", "HSE06 band edges of the host in our DFT code (14 atoms): 157 s on 8 vCPUs (Intel Xeon).", "HSE06 relaxation, with a search for lower states, in our DFT code, 9 runs (70 atoms): 760 to 3,766 s each on 8 vCPUs (AMD EPYC, Intel Xeon).", "DD-RSH-CAM single point, with a search for lower states, in our DFT code (70 atoms): 620 s on 8 vCPUs (AMD EPYC).", "DD-RSH-CAM relaxation, with a search for lower states, in our DFT code, 10 runs (70 atoms): 625 to 7,890 s each on 8 vCPUs (AMD EPYC, Intel Xeon).", "DD-RSH-CAM band edges of the host in our DFT code (14 atoms): 86 s on 16 vCPUs (AMD EPYC).", "DD-RSH-CAM relaxation of the host's own cell in our DFT code (14 atoms): 487 s on 8 vCPUs (Intel Xeon).", "DD-RSH-CAM band edges of the host in our DFT code (14 atoms): 159 s on 8 vCPUs (AMD EPYC).", "HSE06 single point of a reference in our DFT code, 2 runs (2 to 32 atoms): 10 to 114 s each on 8 vCPUs (AMD EPYC).", "r²SCAN single point, with a search for lower states, in our DFT code, 3 runs (70 atoms): 41 to 105 s each on 8 vCPUs (AMD EPYC, Intel Xeon).", "r²SCAN single point of a reference in our DFT code, 2 runs (2 to 32 atoms): 9 to 12 s each on 8 vCPUs (AMD EPYC)."]}